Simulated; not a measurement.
{"formula": "AgInS2", "space_group": "I-42d", "property": "point defect", "of": {"defect": "S vacancy"}, "method": {"name": "DD-RSH-CAM supercell at one k-point, with the atoms relaxed from where r²SCAN left them after a search in PBEsol, and corrected for its size, with r²SCAN's changes of energy in a larger supercell of 96 atoms", "program": "VASP 6.6.1, with our DFT code for the band gap and the permittivities, and pydefect 0.10.1 for the correction", "known_error": "Seven anion vacancies' levels were 0.2 eV from measured ones on average; those tests had no larger supercell and no relaxation in the hybrid."}, "notes": ["Charges from +2 to 0 were calculated, in a supercell of 48 atoms whose images lie 10.9 Å apart. There, at one mean-value k-point, away from Γ, VASP relaxed seven defect structures with PBEsol, and then, with r²SCAN, the best at each charge that the defect held. A relaxation stops, often at its first step in the second functional, once it is predicted to gain under 4 meV more in the first or 8 meV in the second, and that gain is counted. One that runs out of steps may have up to 50 meV left. The size correction (after Kumagai and Oba) uses a static permittivity of 9.5 to 10.1 by axis.", "The remaining notes are on the crystal's structure and ground state.", "r²SCAN puts Cu's and Ag's filled d levels too high, so such a compound's gap is typically 0.6 to 1.1 eV too narrow, and can close."], "caution": "Some of these results are doubtful; see the notes after them.", "values": {"host_band_gap_eV": 2.06, "stable_charges": [2, 0], "further_charges_may_be_stable": true, "transition_levels": [{"charges": "+2/0", "above_valence_band_eV": 0.92, "below_conduction_band_eV": 1.13}]}, "structure": {"cell": {"a": 5.897, "c": 11.328}, "sites": [["Ag", "4a", 0, 0, 0], ["In", "4b", 0, 0, 0.5], ["S", "8d", 0.2618, 0.25, 0.125]], "relaxed_in": "r²SCAN", "starting_structure": "a measured one from the Crystallography Open Database"}, "ground_state": {"method": "r²SCAN", "program": "our DFT code", "energy_above_hull_meV_per_atom": 0, "magnetic_order": "none"}, "notes_on_the_results": {"notes": ["VASP then relaxed the perfect cell and four of the defect's structures in DD-RSH-CAM, on the same lattice. The perfect cell's atoms moved by up to 0.03 Å, which gained 0.08 eV, and the defect's structures were given the same moves beforehand. The valence-band top is the perfect cell's highest level, moved by r²SCAN's step from its k-point to the true top. The gap of 2.06 eV is DD-RSH-CAM's by our DFT code on r²SCAN's structure, plus the 0.11 eV by which relaxing widened it at the cell's k-point. DD-RSH-CAM's share of exact exchange falls from 100% at short range to 15% at long range, which is the inverse of the crystal's electronic permittivity, and is half way between at 0.4 Å.", "With r²SCAN, VASP also relaxed the states that are stable or nearly so in a larger supercell, of 96 atoms whose images lie 13.7 Å apart, and corrected them likewise. That changed their energies by +0.06 eV at +2, +0.05 eV at +1 and +0.07 eV at 0. DD-RSH-CAM wasn't run in that cell, and its energies at those charges are given the same changes.", "As the Fermi level rises through the gap, the defect's charge goes from +2 to 0. (+2/0) lies 0.92 eV above the valence-band top and 1.13 eV below the conduction-band bottom. It takes more than one electron at once (negative U), and there the charge +1 lies 0.50 eV higher. No negative state was found to be stable in the gap.", "Counting from the valence-band top, the study from r²SCAN's energies, in HSE06's gap of 1.5 eV, has (+2/0) at 0.45 eV. That puts (+2/0) 1.01 eV below HSE06's conduction-band bottom.", "At a charge of +2, its 2 nearest In (at first 2.46 Å away) move about 0.75 Å outwards, and its 2 nearest Ag (at first 2.58 Å away) move about 0.5 Å outwards. At a charge of 0, its 2 nearest In (at first 2.46 Å away) move about 0.45 Å inwards, and its 2 nearest Ag (at first 2.58 Å away) move about 0.55 Å outwards.", "The defect's own relaxation in DD-RSH-CAM gained 0.09 eV at +2, 0.10 eV at +1 and 0.03 eV at 0.", "The following capture's numbers are only for information, and aren't settled, since one of its two states isn't counted as stable. At a charge of +1 the defect can capture a hole from the valence-band top, which frees 1.42 eV. The atoms then move, by 11.2 amu^½ Å in mass-weighted distance, and give 1.11 eV to phonons, so the emission peaks at 0.31 eV. Of that relaxation, 0.15 eV is the correction for the cell's size, mostly for the ions' polarisation beyond it. The motion and its forces are only those within the cell. By the forces that set off that motion, the phonons' mean energy is 16 meV, and so the Huang–Rhys factor is 70. That makes the band 0.31 eV wide at half its height in the cold, and 0.57 eV at 300 K. The two states' parabolas cross 0.02 eV up, which is the classical barrier to capture without light. Any error in DD-RSH-CAM's gap passes into these energies. This capture is at the level (+2/+1), 1.42 eV above the valence-band top and 0.64 eV below the conduction-band bottom. That isn't among the levels above, since the state at a charge of +1 misses being stable by 0.50 eV where it comes nearest. In that state, with one unpaired electron and 48% of the atoms' spin on one In, its 2 nearest In (at first 2.46 Å away) move by up to 0.6 Å outwards and 0.2 Å inwards, and its 2 nearest Ag (at first 2.58 Å away) move about 0.4 Å outwards.", "No run was made at a negative charge, since the search stops where PBEsol shows no level of the defect's own for more electrons, so such a state isn't ruled out."]}, "run_times": {"this_property": ["Our DFT code, r²SCAN DFPT permittivity and Born charges with their ground state (8 atoms, 147 k-points, further k-points of its own for the field's response): 27 s on 16 vCPUs (AMD EPYC).", "Our DFT code, RPA@r²SCAN dielectric matrix at one q-point with its ground state (8 atoms, 4 k-points, 822 empty bands, 150 eV screening cutoff): 30 s on 16 vCPUs (Intel Xeon).", "Our DFT code, DD-RSH-CAM single point (8 atoms, 75 k-points): 67 s on 16 vCPUs (Intel Xeon).", "Our DFT code, DD-RSH-CAM's screened stand-in single point with band energies (8 atoms, 75 k-points, bands at 2 k-points): 31 s on 16 vCPUs (AMD EPYC).", "Our DFT code, r²SCAN single point (8 atoms, 75 k-points): 8 s on 4 vCPUs (Intel Xeon).", "Our DFT code, HSE06 single point with band energies (8 atoms, 75 k-points, bands at 2 k-points): 42 s on 16 vCPUs (AMD EPYC).", "Our DFT code, r²SCAN single point with band energies (8 atoms, 5×5×5 k-mesh, bands at 4 k-points): 10 s on 4 vCPUs (AMD EPYC).", "Our DFT code, r²SCAN DFPT Γ-point phonons, permittivity and Born charges with their ground state (8 atoms, 147 k-points, further k-points of its own for the field's response): 46 s on 16 vCPUs (Intel Xeon).", "pydefect, finite-size charge corrections, 17 runs: 1 to 3 s each on 4 vCPUs, summing to 37 s.", "Its runs, timed or not, include those on the perfect crystal, and the semilocal search for the defect's structures."]}}